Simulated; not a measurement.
{"formula": "Ca3Pt2Bi3", "space_group": "Cmcm", "property": "plasma frequency and Fermi velocity", "method": {"name": "r²SCAN+rVV10", "program": "The DFT code and BoltzTraP2 26.3.1", "known_error": "In our tests on 28 metals, its plasma frequencies missed the measured ones by 13% in the median and were mostly too high, most of all in the magnets Fe and FeSn, at 1.7 and 2.6 times the measured."}, "notes": ["BoltzTraP2 interpolated the bands from 1725 irreducible k-points. The sums over the Fermi surface are at 300 K, without spin–orbit coupling. The plasma frequency is Drude's, unscreened. All electrons are taken to have one mean free path λ, which isn't calculated. Correlations that make electrons heavier are left out."], "values": {"plasma_frequency_eV": 2.55, "rms_fermi_velocity_1e5_m_per_s": 4.61, "resistivity_times_mean_free_path_1e-16_ohm_m2": 36.6, "lowest_plasma_frequency_eV": 2.03, "highest_plasma_frequency_eV": 3.08, "resistivity_times_mean_free_path_along_best_axis_1e-16_ohm_m2": 26.3, "resistivity_times_mean_free_path_along_worst_axis_1e-16_ohm_m2": 54.7}, "structure": {"cell": {"a": 4.678, "b": 11.234, "c": 15.683}, "sites": [["Ca", "4c", 0, 0.1418, 0.25], ["Ca", "8f", 0, 0.4173, 0.1117], ["Pt", "8f", 0, 0.305, 0.6092], ["Bi", "4c", 0, 0.8467, 0.25], ["Bi", "8f", 0, 0.1316, 0.0321]], "relaxed_in": "r²SCAN+rVV10", "starting_structure": "a calculated one from the Alexandria database"}, "ground_state": {"method": "r²SCAN+rVV10", "program": "dft", "energy_above_hull_meV_per_atom": 36, "magnetic_order": "none"}, "notes_on_the_results": {"notes": ["The plasma frequency is 3.08 eV along a, 2.44 along b and 2.03 along c, with a root mean square of 2.55. On their own k-mesh, these sums have 0.30 states per eV and atom at the Fermi level.", "The resistivity times λ is 26.3 × 10⁻¹⁶ Ω m² along a, 39.1 along b and 54.7 along c, with a harmonic mean of 36.6."]}, "run_times": {"this_property": ["r²SCAN+rVV10 single point with band energies, 10 runs (16 atoms, 120 k-points): from 17 s (bands at 50 k-points) to 76 s (bands at 862 k-points) on 16 vCPUs (AMD EPYC), summing to 8.8 min.", "BoltzTraP2, band interpolation and Boltzmann transport, 5 runs (16 atoms, 8 bands): from 3 s (96 irreducible k-points) to 15 s (1,725 irreducible k-points) on 4 vCPUs (Intel Xeon), summing to 29 s.", "Together these used 2.4 vCPU-hours."]}}